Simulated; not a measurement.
{"formula": "C2H4N4O", "space_group": "P2_1/c", "property": "Bader charges", "method": {"name": "r²SCAN+rVV10, with Bader's analysis of the density", "program": "our DFT code", "known_error": "In our tests on over 100 crystals, our DFT code's and VASP's mean charges of an element differed by 0.01 e in the median, and by about 0.3 e at most, in perchlorates, where our DFT code's match a calculation with all the electrons."}, "notes": ["Sites are numbered by element in the order of the structure's list, and are given only where an element's atoms differ by 0.05 e or more.", "A Bader charge is not an oxidation state: in a salt it's usually smaller, and in an alloy it also counts how the atoms share the space.", "Our own script averages the atoms' charges, and gives any maximum of the density on a bond between two like atoms of a non-metal or metalloid to those atoms.", "The remaining notes are on the crystal's structure and ground state.", "In a crystal of molecules, the gap in r²SCAN+rVV10 was typically 35 to 45% narrower than by G₀W₀ in our tests."], "values": {"mean_charges_e": {"C": 0.94, "H": 0.3, "O": -1.27, "N": -0.45}, "charges_of_unlike_sites_e": {"C1": 1.58, "C2": 0.31, "H1": 0.5, "H2": 0.5, "H3": 0.11, "H4": 0.09, "N1": -1.35, "N2": -0.39, "N3": -0.17, "N4": 0.09}, "mean_basin_volumes_Å3": {"C": 6.5, "H": 4.3, "O": 17.1, "N": 13.8}}, "structure": {"cell": {"a": 6.304, "b": 5.088, "c": 13.565, "beta": 108.73}, "sites": [["C", "4e", 0.1586, 0.2367, 0.4085], ["C", "4e", 0.2653, 0.2177, 0.5252], ["H", "4e", 0.0551, 0.0179, 0.2746], ["H", "4e", 0.1717, 0.6611, 0.8884], ["H", "4e", 0.1533, 0.1872, 0.0616], ["H", "4e", 0.4227, 0.1718, 0.0467], ["O", "4e", 0.1019, 0.0422, 0.87], ["N", "4e", 0.1314, 0.0168, 0.3535], ["N", "4e", 0.3077, 0.559, 0.0576], ["N", "4e", 0.3491, 0.6028, 0.1505], ["N", "4e", 0.387, 0.6678, 0.2342]], "relaxed_in": "r²SCAN+rVV10", "starting_structure": "a measured one from the Crystallography Open Database"}, "ground_state": {"method": "r²SCAN+rVV10", "program": "our DFT code", "energy_above_hull_meV_per_atom": 300, "magnetic_order": "none"}, "notes_on_the_results": {"notes": ["The remaining notes are on the crystal's structure and ground state.", "Its volume ends 6% smaller than in the measured structure from which it began. The calculation leaves out thermal and zero-point expansion."]}, "run_times": {"this_property": ["Our DFT code, r²SCAN+rVV10 single point with Bader charges (44 atoms, 100 k-points): 20 s on 16 vCPUs (AMD EPYC)."]}}